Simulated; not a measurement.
{"material": "amorphous SiO₂/largely crystalline HfO₂ with an oxide layer of 75% Na and 25% Mo", "family": "dipole layers between amorphous silica and largely crystalline hafnia", "design": {"dopant": "Na", "codopant": "Mo", "share": 25}, "added_cations_1e14_per_cm2": {"Mo": 1.81, "Na": 5.44}, "method": "Learned potentials made this structure. NEP89 quenched the two films, and PET-MAD relaxed them, and then, with every mass set to 25 u, melted the middle of the stack at 5000 K, held it at 3200 K for 4.5 ps, cooled it to 1400 K in 9 ps and then to 100 K, and relaxed it. r²SCAN at 500 eV (PAW, Γ point, dipole correction) then relaxed it for up to 12 steps, towards 0.12 eV/Å. Atoms tagged 0 stayed where the potentials put them, and those tagged 2 moved as one body. The undoped stacks' and crystalline oxides' values were calculated beforehand in the DFT code, with the same PAW files. A threshold shift is the vacuum step of a blank, which is the same stack with a layer of HfO₂, less this stack's.", "check_against_measurements": "This method missed its check: for six elements, differences between mean shifts were 0.32 V off, where 0.25 was allowed and predicting no change gives 0.44. That supports a large change's direction, and not its size. The other quantities are unchecked. No measured shift was compared for Mo. No measured shift was compared for Na.", "limits": "There is no silicon channel, gate metal or fixed charge, and the layer was put at the interface by hand. The potentials have no explicit long-range electrostatics. PET-MAD's energies favour large dipoles more than r²SCAN's do, so it probably exaggerates differences between layers. The slab's free faces can set its gap. The melt's height is fixed by an assumed volume for each oxide, which the added thickness mostly repeats.", "note": "This is one small glass. Its step scatters from glass to glass by 0.6 to 1.2 V, depending on the layer, so only the mean of many is a prediction. A state's shares are as the DFT code divides it among the atoms, and another division would give other shares.", "zero_of_the_shifts": "The blank only adds HfO₂ to HfO₂, which should shift nothing, yet its vacuum step lies 0.26 ± 0.05 V from that of the stack with no layer, for an unknown cause. So the zero of these shifts is unsure by about that much, and those from the blank were mostly more negative than the measured ones.", "threshold_shift_of_all_cells_V": {"mean": -1.388, "standard_error": 0.07, "cells": 127, "mean_from_the_stack_with_no_layer": -1.122}, "r2SCAN": {"vacuum_step_hafnia_less_silica_eV": -0.39, "slab_gap_eV": 2.855, "highest_filled_state_shares": {"O": 0.96, "Si": 0.0, "Hf": 0.04, "Na": 0.0, "Mo": 0.0}, "lowest_empty_state_shares": {"O": 0.38, "Si": 0.01, "Hf": 0.02, "Na": 0.01, "Mo": 0.58}, "threshold_shift_V": -0.899, "largest_force_left_eV_per_angstrom": 0.245, "dopants": {"Mo": {"effective_coordination_number": 4.09, "oxygen_bond_angstrom": 1.804, "share_of_its_oxygens_on_Si": 0.11, "share_of_its_oxygens_on_Hf": 0.56}, "Na": {"effective_coordination_number": 4.2, "oxygen_bond_angstrom": 2.377, "share_of_its_oxygens_on_Si": 0.53, "share_of_its_oxygens_on_Hf": 0.32}}, "Si_O_Si_bridges": 45, "oxygens_on_one_Si": 6, "O_O_bonds": 0}, "structure_from_the_learned_potentials": {"cell_angstrom": [10.5, 10.5, 29.0], "elements": "O O O Si O Si Si Si Si O O O Si O O Si O O Si O Si O O Si O Si O Si O Si O O O O O Si O O Si O Si O O O O O O Si O O O O O O O Si O Si Si Si Si O Si O O O O O Si O O O O Hf O Hf Hf O O O O O O O O O Hf Hf O O O Hf O Hf O O O O Hf O Hf O O O Hf O Hf Hf O O O O Hf Hf Hf O Hf Hf O Hf O O O Hf Hf Hf O O O Hf O Hf O O O O O O O O Hf O O O O O Na Na O O Mo O Na Mo Na Na Na O O O O", "tags": "10100111100101111100001100001000111111010101001000010001111010110101010022122122122221112121112222212211211121221221111211112212122111212111122211111111111111111", "positions_angstrom": [[2.637, 5.03, 10.471], [8.64, 5.703, 7.648], [1.781, 9.687, 9.205], [5.654, 4.928, 6.838], [6.681, 10.021, 8.948], [6.205, 1.056, 9.237], [1.162, 5.465, 13.746], [2.926, 6.337, 11.414], [1.481, 4.734, 9.346], [6.353, 4.644, 8.285], [8.553, 8.902, 7.53], [8.894, 3.38, 11.8], [1.719, 0.686, 8.629], [8.222, 1.016, 12.099], [9.512, 6.184, 11.419], [9.3, 10.349, 11.751], [5.045, 0.836, 10.393], [0.348, 0.398, 11.841], [2.967, 1.622, 6.06], [2.766, 3.223, 5.749], [8.082, 9.222, 9.027], [2.188, 3.916, 8.118], [7.904, 7.695, 9.631], [1.829, 1.04, 11.545], [8.873, 7.211, 5.501], [7.969, 4.474, 8.495], [9.904, 9.843, 5.489], [2.728, 4.519, 6.703], [0.324, 4.52, 12.761], [0.227, 0.651, 6.03], [0.451, 7.987, 6.87], [4.494, 1.259, 5.567], [3.883, 4.21, 16.541], [9.053, 9.89, 10.176], [8.041, 4.979, 10.017], [2.736, 8.431, 9.408], [1.773, 1.576, 9.978], [6.986, 6.747, 11.837], [8.563, 2.838, 6.107], [3.029, 10.353, 11.716], [8.208, 5.837, 6.077], [7.29, 2.059, 9.909], [2.876, 1.287, 7.654], [0.964, 8.067, 17.538], [8.455, 3.114, 7.721], [5.592, 3.574, 5.973], [2.361, 6.15, 12.914], [9.53, 8.482, 6.316], [0.432, 0.506, 7.646], [6.58, 5.996, 6.03], [1.726, 0.815, 5.368], [2.194, 7.583, 10.681], [4.114, 5.325, 6.964], [0.811, 6.047, 8.657], [7.326, 1.817, 5.692], [8.082, 6.513, 10.691], [8.987, 6.723, 18.271], [4.455, 9.929, 11.012], [5.588, 7.433, 12.413], [1.43, 6.865, 7.405], [7.589, 2.412, 11.525], [1.761, 5.754, 6.254], [9.899, 4.574, 11.429], [0.232, 4.068, 10.12], [8.563, 4.352, 5.421], [4.498, 6.586, 11.5], [5.712, 1.647, 7.805], [4.214, 8.966, 9.724], [5.797, 2.002, 6.234], [9.092, 9.374, 13.025], [2.737, 7.598, 8.035], [9.898, 2.016, 5.726], [8.19, 3.075, 21.819], [9.664, 10.074, 23.203], [8.912, 8.382, 16.296], [9.666, 3.074, 23.203], [1.827, 8.324, 22.1], [6.789, 8.299, 19.923], [0.46, 4.822, 23.571], [2.94, 6.574, 21.816], [1.694, 4.294, 14.797], [5.661, 6.576, 21.622], [8.519, 1.325, 23.632], [3.268, 4.824, 23.63], [8.188, 6.577, 21.82], [6.786, 4.829, 19.977], [5.539, 3.026, 19.523], [2.633, 4.771, 18.16], [0.459, 8.324, 23.574], [0.431, 0.152, 15.06], [5.66, 10.074, 21.622], [5.484, 10.246, 19.524], [3.164, 1.696, 15.332], [0.157, 6.589, 19.526], [0.413, 3.073, 21.615], [5.708, 1.324, 23.579], [2.942, 3.074, 21.815], [8.519, 8.326, 23.632], [4.414, 3.073, 23.206], [4.433, 1.392, 19.256], [7.077, 1.325, 22.107], [3.266, 1.325, 23.629], [4.304, 4.664, 19.36], [4.337, 8.625, 19.089], [7.079, 4.825, 22.106], [6.746, 10.092, 17.948], [5.292, 6.595, 19.388], [0.511, 9.927, 19.538], [0.411, 10.073, 21.616], [9.608, 8.411, 19.874], [0.411, 6.574, 21.617], [8.52, 4.827, 23.631], [8.209, 8.617, 18.426], [7.075, 8.325, 22.109], [1.829, 4.822, 22.1], [1.011, 1.326, 20.025], [9.98, 6.559, 16.383], [9.21, 9.931, 14.988], [1.603, 4.889, 19.983], [4.411, 10.074, 23.206], [1.646, 8.188, 19.987], [4.44, 3.804, 13.849], [1.669, 3.059, 18.009], [8.045, 4.777, 18.254], [1.828, 1.324, 22.1], [9.664, 6.574, 23.203], [0.831, 5.671, 17.666], [5.708, 4.823, 23.576], [8.211, 0.917, 15.863], [4.412, 6.573, 23.206], [5.663, 3.073, 21.622], [7.918, 1.359, 17.759], [6.454, 6.372, 17.881], [3.36, 8.811, 16.247], [3.266, 8.324, 23.628], [3.464, 6.696, 18.038], [0.459, 1.325, 23.571], [6.954, 1.352, 19.948], [0.373, 6.546, 14.597], [9.239, 2.804, 18.264], [0.313, 3.172, 19.471], [2.939, 10.074, 21.816], [8.188, 10.075, 21.819], [5.707, 8.324, 23.581], [5.524, 7.084, 13.931], [6.7, 3.1, 17.863], [1.477, 1.163, 16.833], [5.139, 6.965, 16.03], [2.24, 10.176, 18.364], [5.378, 9.048, 12.023], [3.308, 3.4, 15.054], [6.339, 3.034, 12.202], [4.214, 3.0, 11.628], [2.715, 8.499, 17.811], [2.529, 10.095, 14.274], [6.486, 4.864, 13.477], [0.16, 2.295, 13.657], [9.366, 10.416, 18.364], [8.726, 5.079, 16.34], [2.197, 2.176, 12.568], [9.541, 4.839, 19.723]]}, "structure_after_r2SCAN": {"cell_angstrom": [10.5, 10.5, 29.0], "elements": "O O O Si O Si Si Si Si O O O Si O O Si O O Si O Si O O Si O Si O Si O Si O O O O O Si O O Si O Si O O O O O O Si O O O O O O O Si O Si Si Si Si O Si O O O O O Si O O O O Hf O Hf Hf O O O O O O O O O Hf Hf O O O Hf O Hf O O O O Hf O Hf O O O Hf O Hf Hf O O O O Hf Hf Hf O Hf Hf O Hf O O O Hf Hf Hf O O O Hf O Hf O O O O O O O O Hf O O O O O Na Na O O Mo O Na Mo Na Na Na O O O O", "tags": "10100111100101111100001100001000111111010101001000010001111010110101010022122122122221112121112222212211211121221221111211112212122111212111122211111111111111111", "positions_angstrom": [[2.526, 5.001, 10.5], [8.64, 5.703, 7.648], [1.789, 9.688, 9.202], [5.654, 4.928, 6.838], [6.681, 10.021, 8.948], [6.189, 1.04, 9.238], [1.057, 5.269, 13.626], [2.847, 6.309, 11.436], [1.432, 4.708, 9.321], [6.353, 4.644, 8.285], [8.553, 8.902, 7.53], [8.87, 3.324, 11.749], [1.719, 0.686, 8.629], [8.311, 0.958, 12.094], [9.526, 6.141, 11.395], [9.325, 10.265, 11.637], [5.038, 0.804, 10.398], [0.384, 0.277, 11.869], [2.967, 1.622, 6.06], [2.766, 3.223, 5.749], [8.082, 9.222, 9.027], [2.188, 3.916, 8.118], [7.956, 7.718, 9.66], [1.823, 1.017, 11.567], [8.873, 7.211, 5.501], [7.969, 4.474, 8.495], [9.904, 9.843, 5.489], [2.728, 4.519, 6.703], [0.429, 4.358, 12.476], [0.227, 0.651, 6.03], [0.451, 7.987, 6.87], [4.494, 1.259, 5.567], [3.261, 3.243, 16.367], [9.119, 9.975, 10.036], [8.055, 4.967, 10.018], [2.725, 8.418, 9.418], [1.758, 1.564, 10.003], [6.941, 6.713, 11.768], [8.563, 2.838, 6.107], [3.03, 10.367, 11.719], [8.208, 5.837, 6.077], [7.283, 2.017, 9.922], [2.876, 1.287, 7.654], [0.137, 7.658, 17.045], [8.455, 3.114, 7.721], [5.592, 3.574, 5.973], [2.271, 6.129, 12.943], [9.53, 8.482, 6.316], [0.432, 0.506, 7.646], [6.58, 5.996, 6.03], [1.726, 0.815, 5.368], [2.161, 7.583, 10.696], [4.114, 5.325, 6.964], [0.811, 6.047, 8.657], [7.326, 1.817, 5.692], [8.095, 6.514, 10.704], [8.177, 6.202, 17.708], [4.453, 9.897, 11.034], [5.557, 7.341, 12.385], [1.43, 6.865, 7.405], [7.588, 2.332, 11.538], [1.761, 5.754, 6.254], [9.844, 4.512, 11.292], [0.119, 4.008, 9.937], [8.563, 4.352, 5.421], [4.426, 6.524, 11.493], [5.712, 1.647, 7.805], [4.201, 8.947, 9.74], [5.797, 2.002, 6.234], [8.969, 9.117, 12.687], [2.737, 7.598, 8.035], [9.898, 2.016, 5.726], [7.374, 2.515, 21.251], [8.848, 9.514, 22.635], [8.228, 7.952, 15.794], [8.849, 2.514, 22.635], [1.01, 7.764, 21.532], [6.01, 7.741, 19.37], [-0.357, 4.262, 23.003], [2.123, 6.014, 21.248], [1.576, 4.116, 14.667], [4.844, 6.016, 21.054], [7.702, 0.765, 23.064], [2.451, 4.264, 23.062], [7.372, 6.017, 21.252], [5.981, 4.278, 19.403], [4.695, 2.502, 18.933], [1.822, 4.23, 17.574], [-0.357, 7.765, 23.006], [-0.152, -0.128, 14.948], [4.843, 9.514, 21.054], [4.656, 9.697, 18.956], [2.862, 1.017, 14.862], [-0.664, 6.041, 18.987], [-0.403, 2.513, 21.047], [4.891, 0.764, 23.011], [2.125, 2.514, 21.247], [7.703, 7.766, 23.064], [3.597, 2.513, 22.638], [3.63, 0.847, 18.635], [6.26, 0.765, 21.539], [2.45, 0.765, 23.061], [3.454, 4.139, 18.875], [3.56, 8.011, 18.604], [6.262, 4.265, 21.538], [5.925, 9.538, 17.392], [4.5, 6.012, 18.85], [-0.282, 9.375, 18.964], [-0.406, 9.513, 21.048], [8.821, 7.87, 19.332], [-0.405, 6.015, 21.049], [7.704, 4.267, 23.063], [7.419, 8.104, 17.901], [6.258, 7.766, 21.541], [1.012, 4.263, 21.532], [0.211, 0.781, 19.43], [9.215, 6.115, 15.867], [8.671, 9.599, 14.667], [0.796, 4.324, 19.401], [3.594, 9.514, 22.638], [0.854, 7.59, 19.431], [4.378, 3.318, 13.879], [0.767, 2.581, 17.403], [7.244, 4.243, 17.687], [1.011, 0.765, 21.531], [8.848, 6.015, 22.635], [0.041, 5.221, 17.141], [4.892, 4.264, 23.008], [7.456, 0.477, 15.362], [3.595, 6.013, 22.638], [4.846, 2.513, 21.053], [7.093, 0.84, 17.251], [5.635, 5.782, 17.318], [2.581, 8.309, 15.797], [2.45, 7.764, 23.06], [2.688, 6.14, 17.438], [-0.358, 0.765, 23.003], [6.111, 0.803, 19.384], [0.0, 6.225, 14.331], [8.402, 2.292, 17.722], [-0.515, 2.624, 18.906], [2.122, 9.515, 21.248], [7.371, 9.515, 21.251], [4.89, 7.764, 23.013], [5.521, 6.966, 13.892], [5.897, 2.578, 17.305], [1.315, 0.674, 16.541], [4.402, 6.829, 15.651], [1.594, 9.59, 18.012], [5.356, 8.979, 12.023], [2.976, 2.743, 14.673], [6.348, 2.912, 12.255], [4.271, 2.997, 11.581], [1.915, 7.93, 17.353], [1.772, 9.516, 13.977], [6.383, 4.545, 13.921], [-0.25, 2.156, 13.57], [8.539, 9.916, 17.876], [7.966, 4.607, 15.73], [2.108, 2.194, 12.598], [8.719, 4.306, 19.158]]}, "run_times": ["melt and quench of 2 cells with the learned potential PET-MAD, 64 runs (161 atoms): 1,928 to 7,036 s each on 4 vCPUs (AMD EPYC, Intel Xeon).", "r²SCAN relaxation, 127 runs (161 atoms): 103 to 718 s each on 16 vCPUs (AMD EPYC, Intel Xeon).", "HSE06 single point, 4 runs (161 atoms): 745 to 790 s each on 16 vCPUs (AMD EPYC, Intel Xeon)."]}